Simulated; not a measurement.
{"formula": "Na3In(PO4)2", "space_group": "C2/m", "property": "electronic permittivity and Born charges", "method": {"name": "HSE06 perturbation theory, with the ions held, on the structure from r²SCAN", "program": "dft", "known_error": "In our tests of HSE06 on 19 crystals without moments, the electronic permittivity was typically 2% from the measured one, and at worst 35% too low."}, "notes": ["The indices and the reflectance, at normal incidence, hold well below the gap and above the vibrations, and the polarisability is by Clausius and Mossotti's relation. A single permittivity is a mean over directions, and the single index and the reflectance follow from the mean electronic permittivity. The principal indices are listed lowest first, and the birefringence is their spread.", "Tensors have x along a and y in the plane of a and b, and a Born tensor is that of the atom at its site's listed position, with a row for each direction of the field. An element's sites are numbered in the structure's order.", "The structure's stability wasn't tested in HSE06.", "The remaining notes are on the crystal's structure and ground state.", "The gap in r²SCAN is typically 20 to 30% too narrow, by our tests."], "values": {"electronic_permittivity": 2.58, "refractive_index": 1.61, "principal_refractive_indices": [1.574, 1.619, 1.622], "birefringence": 0.047, "reflectance_below_the_gap": 0.054, "electronic_polarisability_Å3_per_formula_unit": 13.6, "electronic_permittivity_tensor": [[2.62, 0, 0.03], [0, 2.62, 0], [0.03, 0, 2.49]], "born_charges_e": [{"site": "Na1", "mean": 1.16, "tensor": [[1.12, 0, -0.06], [0, 1.07, 0], [0.09, 0, 1.29]]}, {"site": "Na2", "mean": 1.12, "tensor": [[1.09, 0, -0.01], [0, 1.12, 0], [-0.03, 0, 1.14]]}, {"site": "In", "mean": 3.39, "tensor": [[3.65, 0, 0.42], [0, 3.69, 0], [-0.22, 0, 2.83]]}, {"site": "P", "mean": 3.35, "tensor": [[3.44, 0, -0.45], [0, 3.56, 0], [0.41, 0, 3.05]]}, {"site": "O1", "mean": -1.66, "tensor": [[-2.13, 0, 0.77], [0, -1.17, 0], [0.53, 0, -1.69]]}, {"site": "O2", "mean": -1.57, "tensor": [[-1.5, 0, -0.36], [0, -1.22, 0], [-0.53, 0, -1.97]]}, {"site": "O3", "mean": -1.75, "tensor": [[-1.64, -0.64, -0.07], [-0.69, -2.33, -0.25], [-0.16, -0.29, -1.29]]}]}, "structure": {"cell": {"a": 8.635, "b": 5.466, "c": 7.023, "beta": 90.14}, "sites": [["Na", "2a", 0, 0, 0], ["Na", "4i", 0.3104, 0, 0.7854], ["In", "2c", 0, 0, 0.5], ["P", "4i", 0.3469, 0, 0.2775], ["O", "4i", 0.2454, 0, 0.4571], ["O", "4i", 0.2493, 0, 0.099], ["O", "8j", 0.0452, 0.2701, 0.7213]], "relaxed_in": "r²SCAN", "starting_structure": "a calculated one from the Materials Project"}, "ground_state": {"method": "r²SCAN", "program": "dft", "energy_above_hull_meV_per_atom": 0, "magnetic_order": "none"}, "run_times": {"this_property": ["HSE06 single point (14 atoms, 18 k-points): 5 s on 16 vCPUs (AMD EPYC).", "HSE06 DFPT permittivity and Born charges with their ground state (14 atoms, 18 k-points, further k-points of its own for the field's response): 50 s on 16 vCPUs (Intel Xeon).", "Together these used 15 vCPU-minutes."]}}